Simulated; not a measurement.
{"formula": "Bi5Ga3Cl12", "space_group": "R-3c", "property": "Bader charges", "method": {"name": "r²SCAN+rVV10, with Bader's analysis of the density", "program": "our DFT code", "known_error": "In our tests on over 100 crystals, our DFT code's and VASP's mean charges of an element differed by 0.01 e in the median, and by about 0.3 e at most, in perchlorates, where our DFT code's match a calculation with all the electrons."}, "notes": ["Sites are numbered by element in the order of the structure's list, and are given only where an element's atoms differ by 0.05 e or more.", "A Bader charge is not an oxidation state: in a salt it's usually smaller, and in an alloy it also counts how the atoms share the space.", "Our own script averages the atoms' charges, and gives any maximum of the density on a bond between two like atoms of a non-metal or metalloid to those atoms.", "The values leave out spin–orbit coupling.", "The remaining notes are on the crystal's structure and ground state.", "A measured crystal that otherwise matches it is reported with a distortion to a lower symmetry, which the calculated one lacks.", "Without spin–orbit coupling, the gap in r²SCAN+rVV10 of a compound of Pb, Bi or Po can be far wider than the real one, as it is in PbTe and Bi₂Te₃.", "With spin–orbit coupling a gap in r²SCAN+rVV10 is usually too narrow, so it needn't be nearer the real one than the gap without."], "caution": "The crystal's structure or ground state is in some doubt; see the notes after the results.", "values": {"mean_charges_e": {"Bi": 0.48, "Ga": 1.65, "Cl": -0.61}, "charges_of_unlike_sites_e": {"Bi1": 0.62, "Bi2": 0.4}, "mean_basin_volumes_Å3": {"Bi": 34.0, "Ga": 10.5, "Cl": 31.4}}, "structure": {"cell": {"a": 11.753, "c": 29.937}, "sites": [["Bi", "12c", 0, 0, 0.1714], ["Bi", "18e", 0.1606, 0, 0.25], ["Ga", "18e", 0.5256, 0, 0.25], ["Cl", "36f", 0.0046, 0.4226, 0.1902], ["Cl", "36f", 0.0559, 0.2169, 0.4095]], "relaxed_in": "r²SCAN+rVV10", "starting_structure": "a measured one from the Crystallography Open Database"}, "ground_state": {"method": "r²SCAN+rVV10", "program": "our DFT code", "energy_above_hull_meV_per_atom": 0, "magnetic_order": "none"}, "notes_on_the_results": {"notes": ["The basins leave out 3% of the cell, where the density is under 0.001 electrons per bohr³.", "The remaining notes are on the crystal's structure and ground state.", "The crystal's relaxation began in space group R3c with 40 atoms in the primitive cell, and ended within 0.03 Å of the higher symmetry of space group R-3c.", "The ground state's band edges weren't searched for again with spin–orbit coupling, so its gap with that may be too wide."]}, "run_times": {"this_property": ["Our DFT code, r²SCAN+rVV10 single point with Bader charges (40 atoms, 50 k-points): 61 s on 16 vCPUs (AMD EPYC)."]}}